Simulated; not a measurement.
{"formula": "C20H15BrO3S", "space_group": "P2_1", "property": "orbital make-up of the electronic states", "method": {"name": "r²SCAN+rVV10, with Löwdin's projections of the states", "program": "our DFT code", "known_error": "In our tests on 61 crystals, our DFT code and VASP agreed within 0.05 eV on a centre and 1 point on a share nine times in ten, but another choice of orbitals often changes a share by 10 to 60% of itself, and typically moves a centre by 0.1 eV, or by 0.3 for an early metal's d and 0.7 for a metal's p."}, "notes": ["Our DFT code projects the states on free atoms' orbitals, made orthogonal by Löwdin's method, and our own script averages over energy, so counts and shares are approximate.", "A shell's centre is the mean energy of the middle 80% of its filled states, over all its element's atoms, and its marks are the means around their 10% and 90% points. Its count includes its share of the bonds, so a formally empty shell has one too.", "What a shell has below the lowest energy that is counted, as in the 2s bands of N, O and F, is left out, so its count can be short.", "Energies are from the valence-band top, and states are counted down to −12 eV. A shell may have gaps between its marks, so its centre is a mean and needn't be a level. Weight in a distant band can pull a mark far out, and the centre too.", "The shares of the highest filled and the lowest empty state are means over any states that are degenerate with them. Those within 0.3 eV can differ, since a flatter band nearby can outweigh that state.", "The rest of the states lies in shells that aren't named, such as most elements' outer s, or in no orbital, as between the atoms.", "These states are calculated without spin–orbit coupling, which would split Br 4p.", "The remaining notes are on the crystal's structure and ground state.", "In a crystal of molecules, the gap in r²SCAN+rVV10 was typically 35 to 45% narrower than by G₀W₀ in our tests."], "structure": {"cell": {"a": 8.772, "b": 7.337, "c": 13.533, "beta": 108.77}, "sites": [["C", "2a", 0.0066, 0, 0.3606], ["C", "2a", 0.0303, 0.9748, 0.2573], ["C", "2a", 0.0986, 0.4709, 0.8292], ["C", "2a", 0.1108, 0.4396, 0.9401], ["C", "2a", 0.162, 0.937, 0.0698], ["C", "2a", 0.1757, 0.5326, 0.5462], ["C", "2a", 0.1867, 0.944, 0.8877], ["C", "2a", 0.177, 0.6089, 0.2672], ["C", "2a", 0.2058, 0.9522, 0.2665], ["C", "2a", 0.2405, 0.9775, 0.9952], ["C", "2a", 0.2376, 0.4366, 0.3001], ["C", "2a", 0.2451, 0.9916, 0.1688], ["C", "2a", 0.2691, 0.763, 0.3058], ["C", "2a", 0.2807, 0.0032, 0.8295], ["C", "2a", 0.3895, 0.0652, 0.0419], ["C", "2a", 0.3908, 0.4171, 0.3719], ["C", "2a", 0.4226, 0.7429, 0.3777], ["C", "2a", 0.4296, 0.0896, 0.8754], ["C", "2a", 0.4844, 0.1203, 0.9823], ["C", "2a", 0.4835, 0.5707, 0.411], ["H", "2a", 0.0573, 0.6248, 0.2118], ["H", "2a", 0.0734, 0.8746, 0.8522], ["H", "2a", 0.1019, 0.6438, 0.5027], ["H", "2a", 0.1283, 0.5702, 0.9821], ["H", "2a", 0.1492, 0.4073, 0.5004], ["H", "2a", 0.1639, 0.3177, 0.27], ["H", "2a", 0.2149, 0.4933, 0.8186], ["H", "2a", 0.2171, 0.3561, 0.9769], ["H", "2a", 0.2722, 0.0476, 0.3272], ["H", "2a", 0.3025, 0.567, 0.5664], ["H", "2a", 0.3963, 0.0561, 0.5337], ["H", "2a", 0.402, 0.6892, 0.9818], ["H", "2a", 0.4389, 0.283, 0.3982], ["H", "2a", 0.495, 0.8627, 0.4079], ["H", "2a", 0.5005, 0.133, 0.8272], ["O", "2a", 0.0197, 0.8444, 0.0417], ["O", "2a", 0.1183, 0.014, 0.4418], ["O", "2a", 0.1474, 0.5052, 0.6441], ["S", "2a", 0.4256, 0.0971, 0.1745], ["Br", "2a", 0.202, 0.9768, 0.6825]], "relaxed_in": "r²SCAN+rVV10", "starting_structure": "a measured one from the Crystallography Open Database"}, "values": {"filled_shells": {"C 2p": {"electrons_per_atom": 2.7, "centre_eV": -5.06, "lower_mark_eV": -9.3, "upper_mark_eV": -1.2}, "H 1s": {"electrons_per_atom": 0.7, "centre_eV": -5.72, "lower_mark_eV": -9.5, "upper_mark_eV": -2.9}, "O 2p": {"electrons_per_atom": 4.3, "centre_eV": -4.3, "lower_mark_eV": -8.2, "upper_mark_eV": -1.5}, "S 3p": {"electrons_per_atom": 3.8, "centre_eV": -3.53, "lower_mark_eV": -7.1, "upper_mark_eV": -0.4}, "Br 4p": {"electrons_per_atom": 5.0, "centre_eV": -2.37, "lower_mark_eV": -5.4, "upper_mark_eV": -0.8}}, "shares_within_0.3_eV_of_the_valence_band_top_percent": {"C 2p": 63, "S 3p": 23, "O 2p": 8, "Br 4p": 3, "H 1s": 1, "the rest": 2}, "shares_within_0.3_eV_of_the_conduction_band_bottom_percent": {"C 2p": 77, "O 2p": 13, "H 1s": 4, "S 3p": 1, "the rest": 5}, "shares_of_the_highest_filled_state_percent": {"C 2p": 65, "S 3p": 22, "O 2p": 9, "Br 4p": 1, "H 1s": 1, "the rest": 2}, "shares_of_the_lowest_empty_state_percent": {"C 2p": 74, "O 2p": 15, "H 1s": 4, "S 3p": 1, "the rest": 6}}, "ground_state": {"method": "r²SCAN+rVV10", "program": "our DFT code", "energy_above_hull_meV_per_atom": 237, "magnetic_order": "none"}, "run_times": {"this_property": ["Our DFT code, r²SCAN+rVV10 single point with density of states (80 atoms, 36 k-points, 280-point k-mesh for the density of states): 10 min on 16 vCPUs (Intel Xeon)."]}}